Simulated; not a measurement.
{"formula": "Cu2Sb", "space_group": "P4/nmm", "property": "relaxed structure and ground state", "method": {"name": "revPBE", "program": "dft", "in_general": "The crystal is relaxed with density functional theory in a plane-wave PAW code, using revPBE, a GGA functional, with spin. DFT starts from a learned potential's guess (PET-MAD or PET-OMat) where that lies near the starting structure, and from the starting structure too where the guess goes far. A few collinear magnetic orders are tried wherever a moment survives, and the relaxation keeps the starting symmetry unless such an order lowers it. All this is at 0 K, for perfectly ordered crystals, without zero-point energy, spin–orbit coupling, a Hubbard U or long-range dispersion forces."}, "values": {"volume_Å3_per_atom": 17.05, "density_g_per_cm3": 8.08, "formation_energy_eV_per_atom": 0.026, "band_gap_eV": 0.0, "magnetic_order": "none"}, "structure": {"origin_choice": 2, "cell": {"a": 4.069, "c": 6.178}, "sites": [["Cu", "2a", 0.75, 0.25, 0], ["Cu", "2c", 0.25, 0.25, 0.2651], ["Sb", "2c", 0.25, 0.25, 0.7002]], "relaxed_in": "revPBE", "starting_structure": "a measured one from the Crystallography Open Database", "before_relaxation": {"space_group": "P4/nmm", "origin_choice": 2, "cell": {"a": 4.001, "c": 6.104}, "sites": [["Cu", "2a", 0.75, 0.25, 0], ["Cu", "2c", 0.25, 0.25, 0.27], ["Sb", "2c", 0.25, 0.25, 0.7]]}}, "measured": ["Measured at an unlisted temperature: a = 4.001 Å and c = 6.104 Å (Zeitschrift für Kristallographie 171, 23, 1985; COD 9008317). The relaxed volume is 4.7% larger. In the measured cell, the relaxed fractional coordinates put every atom within 0.03 Å of its measured place."], "notes_on_the_results": {"notes": ["Relaxed Cu₂Sb: space group P4/nmm, 6 atoms in the primitive cell, 17.05 Å³ per atom, 8.08 g/cm³", "Neighbours: Cu1 has 8 Cu (4 at 2.61 and 4 at 2.88 Å) and 4 Sb at 2.75 Å [cuboctahedron]. Cu2 has 4 Cu at 2.61 Å and 5 Sb (1 at 2.69 and 4 at 2.89 Å). Sb has 9 Cu (1 at 2.69, 4 at 2.75 and 4 at 2.89 Å). The shortest Sb–Sb distance is 3.79 Å.", "Formation energy: 0.026 eV per atom, from fcc Cu (space group Fm-3m) and rhombohedral Sb (space group R-3m).", "Magnetism: no moments. No lower state came from starting with parallel spins.", "Band gap (revPBE): none, so it is a metal. The density of states at the Fermi level, averaged over about 0.1 eV, is 0.32 per eV per atom."]}, "run_times": {"this_calculation": ["revPBE single point, 5 runs (6 atoms): from 4 s (288 k-points, light settings) to 7 s (864 k-points) on 4 vCPUs (AMD EPYC), summing to 27 s.", "revPBE relaxation, 2 runs (6 atoms): 8 s (384 k-points, 5 steps) and 11 s (864 k-points, 4 steps) on 4 vCPUs (AMD EPYC).", "revPBE single point with band energies (6 atoms, 490 k-points, bands at 209 k-points): 8 s on 4 vCPUs (AMD EPYC).", "Together these used 3.6 vCPU-minutes."]}}